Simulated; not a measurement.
{"material": "amorphous Be₀.₈In₀.₂O₁.₁ on GaN", "family": "amorphous insulators on GaN and silicon carbide", "design": {"channel": "GaN", "host": "Be", "guest": "In", "share": 0.2, "nitrogen": 0}, "what": "one cell of amorphous Be₀.₈In₀.₂O₁.₁", "formula": "Be56In14O77", "method": "Quenched from the melt with the learned potential PET-MAD, which also gave the vibrations, and relaxed with its cell in r²SCAN (our DFT code). The gap with vibrations is from one snapshot, so its difference from the gap at rest is noisy. A gap is at Γ. It passes over one filled level for every 20 anions, and up to as many empty ones that are spread over fewer than ten atoms. The optical permittivity is from r²SCAN in VASP.", "check_against_measurements": {"summary": "Barriers for holes were compared with 18 photoemission values from three groups, mostly of simple oxides on GaN. A change of insulator within one group's values was 0.63 eV off, against 1.03 eV for predicting no change, but among the metal oxides alone it was hardly better than predicting no change. Barriers for electrons failed the same check (1.6 eV off, no better than no change), and oxynitrides, the interface's own dipole and the other properties are unchecked.", "properties": {"barrier for holes": {"bar": "missed, with an error in a change of 0.63 eV, where 0.5 was allowed and predicting no change gives 1.03", "least_change_taken_as_resolved": "0.65 eV"}}, "failed": {"barrier for electrons": "an error in a change of 1.63 eV, against a bar of 0.50 and 1.60 for predicting no change"}}, "known_limit": "Against 12 measured cases on GaN and SiC, ten of this method's conduction edges were within about 0.8 eV, as often high as low. MgO's was about 3 eV too low, and that of an oxide of Al and Ti 1.5 eV too high. So a change in the barrier for electrons between insulators was no better than predicting none.", "caveats": ["By our own rule, a cell is partly crystallised if its cations' strongest Bragg peak is over half a perfect crystal's. Glassy ones have 0.15 to 0.4 of it, and some lie between.", "The hybrid's gaps of these glasses can miss those of real films by about 2 eV either way. Silica's is 9.9 eV against a measured 8.9 (Afanas'ev and Stesmans, 2000), and MgO's barriers on GaN are 2.3 eV for holes and 0.1 for electrons, against a measured 1.2 and 2.8 (Supardan and colleagues, 2019)."], "quench_ps": 15.3, "partly_crystallised": false, "density_g_cm3": 3.814, "optical_permittivity_zz": 3.098, "gap_ev": {"r2scan": 2.973, "hse06": 4.06, "dielectric_dependent_pbe0": 5.519, "dielectric_dependent_pbe0_with_vibrations": 5.457}, "cations": {"Be": {"anions_around": 3.589, "median_bond_angstrom": 1.6}, "In": {"anions_around": 5.214, "median_bond_angstrom": 2.147}}, "largest_force_left_ev_angstrom": 0.048, "structure_from_learned_potential": {"lattice_angstrom": [[11.359, 0.0, 0.0], [0.0, 11.359, 0.0], [0.0, 0.0, 11.359]], "sites_fractional": [["O", 0.3987, 0.0363, 0.0625], ["O", 0.698, 0.5975, 0.3927], ["Be", 0.5987, 0.1896, 0.0087], ["O", 0.9655, 0.6305, 0.4404], ["Be", 0.5808, 0.8745, 0.8043], ["O", 0.9237, 0.4844, 0.2501], ["Be", 0.686, 0.5041, 0.7063], ["Be", 0.975, 0.518, 0.3698], ["Be", 0.6196, 0.3253, 0.3977], ["O", 0.5246, 0.3817, 0.308], ["Be", 0.2858, 0.7024, 0.6111], ["O", 0.6376, 0.9427, 0.6935], ["Be", 0.5463, 0.6917, 0.6644], ["O", 0.5054, 0.8463, 0.0624], ["Be", 0.0402, 0.6239, 0.0196], ["Be", 0.208, 0.1501, 0.5598], ["O", 0.9775, 0.1577, 0.7666], ["O", 0.536, 0.5938, 0.2298], ["O", 0.7982, 0.8067, 0.5462], ["In", 0.1472, 0.2093, 0.8281], ["O", 0.0687, 0.8724, 0.2036], ["Be", 0.2148, 0.5884, 0.1802], ["In", 0.1701, 0.5608, 0.7545], ["O", 0.7773, 0.5208, 0.5926], ["Be", 0.6267, 0.2913, 0.644], ["Be", 0.1897, 0.4752, 0.3413], ["O", 0.1756, 0.0187, 0.8404], ["Be", 0.2234, 0.7022, 0.0002], ["Be", 0.1961, 0.8885, 0.5372], ["O", 0.1563, 0.4613, 0.1977], ["Be", 0.7255, 0.4801, 0.469], ["O", 0.3153, 0.6051, 0.0629], ["Be", 0.6555, 0.873, 0.5696], ["O", 0.4191, 0.5089, 0.4766], ["O", 0.1494, 0.0344, 0.3106], ["O", 0.7628, 0.3728, 0.3792], ["Be", 0.0263, 0.4628, 0.1623], ["Be", 0.7708, 0.3355, 0.8706], ["Be", 0.0681, 0.5755, 0.5264], ["O", 0.244, 0.6108, 0.3259], ["In", 0.8865, 0.1676, 0.0568], ["O", 0.9562, 0.3086, 0.562], ["Be", 0.6997, 0.3089, 0.1191], ["O", 0.2861, 0.3804, 0.3521], ["O", 0.1245, 0.6623, 0.9031], ["O", 0.9568, 0.7913, 0.7703], ["O", 0.0091, 0.5593, 0.6609], ["O", 0.3636, 0.3581, 0.1415], ["Be", 0.386, 0.0175, 0.5173], ["O", 0.8992, 0.3789, 0.8648], ["In", 0.3064, 0.4203, 0.9865], ["O", 0.6525, 0.969, 0.4613], ["Be", 0.5959, 0.0558, 0.6378], ["In", 0.9758, 0.9741, 0.8023], ["O", 0.8071, 0.7552, 0.1961], ["Be", 0.4812, 0.3151, 0.8314], ["Be", 0.5859, 0.4735, 0.225], ["In", 0.8839, 0.1482, 0.6], ["O", 0.3397, 0.6276, 0.7267], ["O", 0.4862, 0.2221, 0.9303], ["Be", 0.4369, 0.5418, 0.7618], ["Be", 0.3825, 0.1581, 0.9928], ["O", 0.2269, 0.8207, 0.6514], ["O", 0.5599, 0.0026, 0.2363], ["O", 0.3481, 0.729, 0.4769], ["O", 0.6083, 0.3807, 0.5262], ["Be", 0.7767, 0.2319, 0.3356], ["O", 0.1678, 0.2331, 0.2112], ["O", 0.4982, 0.2794, 0.7013], ["Be", 0.0138, 0.3872, 0.9456], ["Be", 0.7194, 0.9863, 0.9536], ["O", 0.9321, 0.9119, 0.3886], ["Be", 0.4018, 0.1951, 0.6657], ["O", 0.2613, 0.2237, 0.9775], ["O", 0.1378, 0.2117, 0.461], ["O", 0.5542, 0.7747, 0.5614], ["Be", 0.5619, 0.9293, 0.3547], ["O", 0.0377, 0.2565, 0.0062], ["O", 0.7077, 0.3613, 0.7459], ["Be", 0.5559, 0.1403, 0.2616], ["In", 0.4305, 0.7206, 0.1702], ["Be", 0.1793, 0.8096, 0.1521], ["Be", 0.539, 0.9903, 0.0995], ["Be", 0.0745, 0.9026, 0.3441], ["O", 0.9468, 0.9813, 0.6135], ["O", 0.4275, 0.4409, 0.8516], ["Be", 0.4664, 0.7968, 0.4568], ["O", 0.1295, 0.6811, 0.1181], ["O", 0.4275, 0.9435, 0.4171], ["O", 0.4553, 0.0749, 0.6194], ["O", 0.6887, 0.1597, 0.5988], ["Be", 0.065, 0.3236, 0.4831], ["Be", 0.6597, 0.6668, 0.8608], ["O", 0.6449, 0.6605, 0.9968], ["O", 0.2599, 0.8435, 0.0125], ["O", 0.1478, 0.4077, 0.8637], ["Be", 0.516, 0.4755, 0.5583], ["O", 0.2914, 0.8201, 0.2422], ["O", 0.7504, 0.5916, 0.7958], ["O", 0.7276, 0.2698, 0.9822], ["O", 0.0781, 0.45, 0.4297], ["Be", 0.8108, 0.4029, 0.2514], ["In", 0.8288, 0.7314, 0.3744], ["Be", 0.0782, 0.0136, 0.1876], ["O", 0.9949, 0.4929, 0.0365], ["Be", 0.6123, 0.7921, 0.9981], ["O", 0.681, 0.8672, 0.9117], ["In", 0.8565, 0.6823, 0.6719], ["Be", 0.3935, 0.9094, 0.9866], ["Be", 0.1536, 0.17, 0.3296], ["O", 0.838, 0.1256, 0.4083], ["O", 0.6322, 0.057, 0.0216], ["Be", 0.6931, 0.1, 0.4569], ["Be", 0.2502, 0.754, 0.3698], ["Be", 0.893, 0.0297, 0.328], ["In", 0.34, 0.0129, 0.2511], ["O", 0.6398, 0.1903, 0.3653], ["O", 0.545, 0.7847, 0.3353], ["O", 0.923, 0.7008, 0.9955], ["Be", 0.4599, 0.2874, 0.2072], ["Be", 0.16, 0.9539, 0.9734], ["In", 0.7938, 0.6026, 0.084], ["In", 0.313, 0.9511, 0.7406], ["O", 0.1376, 0.0514, 0.072], ["O", 0.8538, 0.0132, 0.9593], ["In", 0.9167, 0.8684, 0.0915], ["O", 0.5485, 0.5458, 0.6727], ["Be", 0.5943, 0.6587, 0.3332], ["O", 0.2638, 0.2074, 0.6733], ["Be", 0.8954, 0.903, 0.5218], ["O", 0.1492, 0.8291, 0.428], ["O", 0.9293, 0.0425, 0.1955], ["Be", 0.1544, 0.1906, 0.076], ["O", 0.4446, 0.9233, 0.8545], ["Be", 0.2512, 0.3423, 0.2234], ["O", 0.2502, 0.0182, 0.5496], ["Be", 0.0118, 0.7574, 0.8903], ["O", 0.2011, 0.5969, 0.5584], ["Be", 0.3122, 0.5944, 0.4593], ["O", 0.8123, 0.2654, 0.2009], ["O", 0.5804, 0.2394, 0.1447], ["O", 0.567, 0.7333, 0.788], ["In", 0.8972, 0.4156, 0.6907], ["O", 0.7069, 0.4507, 0.1577], ["O", 0.4191, 0.1739, 0.2832], ["O", 0.0432, 0.8793, 0.9527], ["Be", 0.4088, 0.4195, 0.3765]]}, "structure_after_r2scan": {"lattice_angstrom": [[11.203, -0.158, 0.15], [-0.158, 11.491, 0.234], [0.15, 0.234, 11.318]], "sites_fractional": [["O", 0.3994, 0.0369, 0.0633], ["O", 0.6974, 0.5978, 0.3962], ["Be", 0.6039, 0.1928, 0.011], ["O", 0.9704, 0.6317, 0.4333], ["Be", 0.5813, 0.8727, 0.8041], ["O", 0.9244, 0.4932, 0.2439], ["Be", 0.6831, 0.5003, 0.7094], ["Be", 0.9778, 0.5224, 0.3636], ["Be", 0.6203, 0.3246, 0.4005], ["O", 0.5222, 0.3775, 0.3119], ["Be", 0.2905, 0.7017, 0.6053], ["O", 0.6347, 0.9431, 0.6894], ["Be", 0.5437, 0.6909, 0.6673], ["O", 0.5071, 0.8517, 0.0672], ["Be", 0.0409, 0.6214, 0.0203], ["Be", 0.1997, 0.1472, 0.5541], ["O", 0.9797, 0.1548, 0.7642], ["O", 0.5377, 0.5936, 0.2353], ["O", 0.7966, 0.803, 0.5539], ["In", 0.1485, 0.2097, 0.8258], ["O", 0.0671, 0.8704, 0.2049], ["Be", 0.2171, 0.5877, 0.176], ["In", 0.1666, 0.5687, 0.7564], ["O", 0.7772, 0.5223, 0.5953], ["Be", 0.6249, 0.2895, 0.6454], ["Be", 0.1903, 0.472, 0.3376], ["O", 0.1811, 0.0201, 0.8378], ["Be", 0.2256, 0.7061, 0.0009], ["Be", 0.1976, 0.8887, 0.535], ["O", 0.1597, 0.4596, 0.1947], ["Be", 0.7252, 0.4801, 0.4725], ["O", 0.3184, 0.609, 0.0606], ["Be", 0.6531, 0.8744, 0.5695], ["O", 0.4149, 0.5023, 0.4781], ["O", 0.1486, 0.0313, 0.3078], ["O", 0.7645, 0.3745, 0.3801], ["Be", 0.0287, 0.4613, 0.1579], ["Be", 0.7728, 0.3382, 0.8696], ["Be", 0.0651, 0.5848, 0.5273], ["O", 0.2478, 0.6072, 0.3228], ["In", 0.8853, 0.1672, 0.0586], ["O", 0.9527, 0.3081, 0.5596], ["Be", 0.7026, 0.3119, 0.1207], ["O", 0.2827, 0.3759, 0.3513], ["O", 0.1276, 0.6693, 0.9032], ["O", 0.9565, 0.7923, 0.7745], ["O", 0.0052, 0.5694, 0.6623], ["O", 0.3677, 0.3586, 0.1398], ["Be", 0.384, 0.0181, 0.5146], ["O", 0.9047, 0.3787, 0.8581], ["In", 0.3053, 0.4201, 0.9849], ["O", 0.6596, 0.9672, 0.4557], ["Be", 0.5907, 0.0578, 0.6436], ["In", 0.9765, 0.9738, 0.8028], ["O", 0.8006, 0.7594, 0.2022], ["Be", 0.4848, 0.3142, 0.8296], ["Be", 0.5823, 0.4731, 0.2277], ["In", 0.8826, 0.1468, 0.6016], ["O", 0.3438, 0.627, 0.7215], ["O", 0.4943, 0.223, 0.9313], ["Be", 0.4355, 0.5378, 0.7573], ["Be", 0.385, 0.1586, 0.9919], ["O", 0.2357, 0.819, 0.647], ["O", 0.5594, 0.0071, 0.2369], ["O", 0.3499, 0.7234, 0.4708], ["O", 0.6078, 0.382, 0.5275], ["Be", 0.78, 0.2345, 0.3364], ["O", 0.1651, 0.2323, 0.206], ["O", 0.4917, 0.2754, 0.7005], ["Be", 0.0193, 0.387, 0.9397], ["Be", 0.7212, 0.9903, 0.9526], ["O", 0.9317, 0.9128, 0.3931], ["Be", 0.3949, 0.1938, 0.6607], ["O", 0.2657, 0.2253, 0.9724], ["O", 0.1264, 0.2063, 0.4549], ["O", 0.5503, 0.7761, 0.5634], ["Be", 0.5672, 0.9295, 0.3537], ["O", 0.0407, 0.2551, 0.0001], ["O", 0.7029, 0.3578, 0.7483], ["Be", 0.5558, 0.142, 0.2646], ["In", 0.4311, 0.7178, 0.1737], ["Be", 0.1786, 0.8084, 0.1529], ["Be", 0.5402, 0.9935, 0.1008], ["Be", 0.0745, 0.9006, 0.3454], ["O", 0.9426, 0.9823, 0.6157], ["O", 0.4329, 0.4382, 0.8503], ["Be", 0.4676, 0.7969, 0.4561], ["O", 0.1294, 0.6798, 0.1202], ["O", 0.4288, 0.9394, 0.4216], ["O", 0.4492, 0.0729, 0.6208], ["O", 0.6852, 0.1599, 0.6001], ["Be", 0.0614, 0.3213, 0.4749], ["Be", 0.6503, 0.658, 0.8674], ["O", 0.6379, 0.667, 0.0031], ["O", 0.2597, 0.8465, 0.0138], ["O", 0.154, 0.4102, 0.8589], ["Be", 0.515, 0.4749, 0.5584], ["O", 0.292, 0.8193, 0.2422], ["O", 0.7406, 0.5816, 0.8057], ["O", 0.7322, 0.2735, 0.9863], ["O", 0.0751, 0.4486, 0.4234], ["Be", 0.8126, 0.4065, 0.2504], ["In", 0.8298, 0.734, 0.3818], ["Be", 0.0774, 0.0118, 0.1859], ["O", 0.0064, 0.4882, 0.0297], ["Be", 0.6111, 0.7976, 0.9979], ["O", 0.6816, 0.8745, 0.9089], ["In", 0.8517, 0.6822, 0.6853], ["Be", 0.3951, 0.9113, 0.9893], ["Be", 0.1495, 0.1654, 0.3254], ["O", 0.8409, 0.1281, 0.4083], ["O", 0.6372, 0.0616, 0.0216], ["Be", 0.6952, 0.0988, 0.4563], ["Be", 0.2499, 0.7519, 0.3693], ["Be", 0.8929, 0.0307, 0.3313], ["In", 0.341, 0.0082, 0.2541], ["O", 0.6396, 0.191, 0.3683], ["O", 0.5493, 0.7856, 0.3348], ["O", 0.9235, 0.6965, 0.0022], ["Be", 0.4587, 0.2852, 0.2099], ["Be", 0.1614, 0.9561, 0.9723], ["In", 0.7844, 0.6113, 0.0947], ["In", 0.316, 0.9457, 0.7416], ["O", 0.1361, 0.0521, 0.0673], ["O", 0.8572, 0.0144, 0.9626], ["In", 0.915, 0.8696, 0.0935], ["O", 0.5492, 0.5458, 0.6689], ["Be", 0.5962, 0.6602, 0.3348], ["O", 0.2571, 0.2073, 0.6626], ["Be", 0.8928, 0.9028, 0.5276], ["O", 0.1501, 0.8267, 0.4295], ["O", 0.9286, 0.0423, 0.1975], ["Be", 0.1549, 0.1902, 0.0714], ["O", 0.447, 0.9198, 0.856], ["Be", 0.2506, 0.3413, 0.2219], ["O", 0.2451, 0.0198, 0.5417], ["Be", 0.0128, 0.759, 0.8938], ["O", 0.1997, 0.5953, 0.5584], ["Be", 0.3117, 0.5902, 0.4582], ["O", 0.8168, 0.2715, 0.2012], ["O", 0.5814, 0.2392, 0.148], ["O", 0.5696, 0.7313, 0.7895], ["In", 0.8996, 0.4163, 0.6831], ["O", 0.7043, 0.4512, 0.1589], ["O", 0.4156, 0.1702, 0.2883], ["O", 0.0434, 0.879, 0.9535], ["Be", 0.4055, 0.4149, 0.3802]]}, "run_times": ["r²SCAN and HSE06 on the channel's crystal in our DFT code (4 atoms): 11 s on 16 vCPUs (Intel Xeon).", "melt, quench and vibrations of the glass with PET-MAD, 6 runs (147 atoms): 3,215 to 3,919 s each on 4 vCPUs (AMD EPYC).", "r²SCAN relaxation of the glass in our DFT code, 6 runs (147 atoms): 202 to 343 s each on 16 vCPUs (Intel Xeon).", "levels of the glass in our DFT code, once with HSE06 and twice with dielectric-dependent PBE0, 6 runs (147 atoms): 255 to 648 s each on 16 vCPUs (Intel Xeon).", "melt and quench of the insulator on the channel with PET-MAD, 10 runs (324 atoms): 905 to 3,066 s each on 16 vCPUs (AMD EPYC, Intel Xeon).", "r²SCAN relaxation of the stack in our DFT code, 10 runs (414 atoms): 380 to 830 s each on 16 vCPUs (Intel Xeon)."]}